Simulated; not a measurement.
{"formula": "Tl2MgSnO6", "space_group": "R3", "property": "electric field gradients and quadrupole couplings", "method": {"name": "r²SCAN", "program": "dft", "known_error": "In our tests on 74 crystals, 83 quadrupole couplings of various elements lay typically 10% from the measured ones, and within 25% four times in five, though small ones can be far off."}, "notes": ["The gradients are for atoms at rest. Vzz is the tensor's principal value of largest size. A coupling is the size of eQVzz/h, for the isotope's tabulated quadrupole moment Q (Stone, IAEA, INDC(NDS)-0833, 2021). A site's number counts its element's sites in the structure's order.", "Spin–orbit coupling is left out, which can move the gradients at and beside Tl and Sn. In our tests it moved some heavy elements' by next to nothing, and Bi's in Bi₂Se₃ by over half.", "We haven't compared a gradient at Tl1 and Tl2 with measurement, so the known error doesn't cover it.", "The remaining notes are on the crystal's structure and ground state.", "The gap of an oxide of Zn, Cd, In or tetravalent Sn in r²SCAN is often half the real one."], "caution": "Some of these results are doubtful; see the notes after them.", "values": {"sites": {"Tl1": {"Vzz_1e21_V_per_m2": 29.8, "asymmetry": 0.0}, "Tl2": {"Vzz_1e21_V_per_m2": 24.0, "asymmetry": 0.0}, "Mg": {"Vzz_1e21_V_per_m2": 0.21, "asymmetry": 0.0, "Vzz_axis": "along c", "isotope": "25Mg", "quadrupole_coupling_size_MHz": 1.01, "highest_NQR_line_MHz": 0.304}, "Sn": {"Vzz_1e21_V_per_m2": 1.09, "asymmetry": 0.0}, "O1": {"Vzz_1e21_V_per_m2": -6.25, "asymmetry": 0.99, "isotope": "17O", "quadrupole_coupling_size_MHz": 3.87, "highest_NQR_line_MHz": 1.03}, "O2": {"Vzz_1e21_V_per_m2": 5.48, "asymmetry": 0.97, "isotope": "17O", "quadrupole_coupling_size_MHz": 3.39, "highest_NQR_line_MHz": 0.902}}}, "structure": {"cell": {"a": 5.507, "c": 14.257}, "sites": [["Tl", "3a", 0, 0, 0], ["Tl", "3a", 0, 0, 0.5003], ["Mg", "3a", 0, 0, 0.2248], ["Sn", "3a", 0, 0, 0.7228], ["O", "9b", 0.0573, 0.3472, 0.7949], ["O", "9b", 0.0599, 0.7049, 0.2958]], "relaxed_in": "r²SCAN", "starting_structure": "a calculated one from the Alexandria database"}, "ground_state": {"method": "r²SCAN", "program": "dft", "energy_above_hull_meV_per_atom": 15, "magnetic_order": "none"}, "notes_on_the_results": {"notes": ["Where the asymmetry is near 1, Vzz's sign and axis say little."]}, "run_times": {"this_property": ["r²SCAN single point with electric field gradients (10 atoms, 7×7×7 k-mesh): 22 s on 4 vCPUs (Intel Xeon)."]}}